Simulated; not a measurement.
{"formula": "Ni2AuIn4", "space_group": "R-3m", "property": "relaxed structure and formation energy", "method": {"name": "r²SCAN", "program": "dft", "known_error": "On alloys and other crystals with few anions or none in our tests, it missed measured formation enthalpies by 0.05 eV per atom and volumes by 1.5% on average. Its competing phases and elements may have used any of our builds. Put on one zero, their energies agreed within 0.13 meV per atom in nine of ten, but about one magnetic run in fifty ended in another state."}, "notes": ["A learned potential took the relaxation's first steps, and DFT finished it. No distortion of lower symmetry was looked for, except any that an order of spins or orbitals brings, so the crystal may be unstable against one.", "The values with spin–orbit coupling rest on a further run, with no atom moved. All the others leave it out.", "The hull is built from a list of measured and predicted phases of these elements, in the same method. Most of those were relaxed by a learned potential and then loosely by DFT, which in a few left the potential's cell as it was.", "In our tests the cohesive energies of 22 transition metals missed by 0.4 eV per atom on average, and a compound carries its elements' errors in proportion.", "The states at the Fermi level are averaged over about 0.1 eV.", "A label such as In1 counts that element's sites, in the structure's order.", "The formation energy is relative to ferromagnetic fcc Ni, fcc Au and tetragonal In.", "Our list of phases has no other structure of this formula, so none was compared."], "structure": {"cell": {"a": 4.203, "c": 27.035}, "sites": [["Ni", "6c", 0, 0, 0.0972], ["Au", "3a", 0, 0, 0], ["In", "6c", 0, 0, 0.1986], ["In", "6c", 0, 0, 0.3902]], "relaxed_in": "r²SCAN", "before_relaxation": {"source": "a calculated one from the Alexandria database", "space_group": "R-3m", "cell": {"a": 4.264, "c": 27.37}, "sites": [["Ni", "6c", 0, 0, 0.0973], ["Au", "3a", 0, 0, 0], ["In", "6c", 0, 0, 0.1989], ["In", "6c", 0, 0, 0.3899]]}}, "values": {"formation_energy_eV_per_atom": -0.173, "energy_above_hull_meV_per_atom": 88, "cohesive_energy_eV_per_atom": 3.36, "band_gap_eV": 0.0, "states_at_fermi_level_per_eV_per_atom": 0.44, "unenhanced_sommerfeld_coefficient_mJ_per_K2_per_mol_of_atoms": 1.05, "density_g_per_cm3": 9.32, "volume_Å3_per_atom": 19.69, "magnetic_order": "none", "formation_energy_with_spin_orbit_eV_per_atom": -0.179, "band_gap_with_spin_orbit_eV": 0.0, "states_at_fermi_level_with_spin_orbit_per_eV_per_atom": 0.45, "dimensions_of_bonding": 3, "is_polar": false, "nearest_neighbours_Å": {"Ni–Au": 2.63, "Ni–In": 2.63}, "neighbours": {"Ni": "1 Au at 2.63 Å and 7 In (3 at 2.63, 3 at 2.66 and 1 at 2.74 Å)", "Au": "2 Ni at 2.63 Å and 6 In at 2.87 Å", "In1": "4 Ni (3 at 2.63 and 1 at 2.74 Å) and 6 In (3 at 2.98 and 3 at 3.21 Å)", "In2": "3 Ni at 2.66 Å, 3 Au at 2.87 Å and 3 In at 3.21 Å"}, "lowest_mixture_of_other_formulas": [{"formula": "NiIn", "space_group": "P6/mmm", "share_of_atoms": 0.571, "formation_energy_eV_per_atom": -0.222, "structure_is_from": "the Materials Project"}, {"formula": "AuIn2", "space_group": "Fm-3m", "share_of_atoms": 0.429, "formation_energy_eV_per_atom": -0.312, "structure_is_from": "the Materials Project"}], "energy_above_that_mixture_meV_per_atom": 88}, "notes_on_the_results": {"notes": ["No lower state came from starting with parallel or opposed spins."]}, "run_times": {"relaxation_and_ground_state": ["The learned potential PET-OMat, first guess at the structure, which DFT may not use (7 atoms): 9 s on 4 vCPUs (Intel Xeon).", "r²SCAN single point, 8 runs (7 atoms): from 10 s (81 k-points, spin-polarised) to 22 s (338 k-points, spin-polarised, light settings) on 4 vCPUs (Intel Xeon), summing to 2.0 min.", "r²SCAN single point, 4 runs (14 atoms, spin-polarised, light settings): from 8 s (169 k-points) to 43 s (196 k-points) on 16 vCPUs (Intel Xeon), summing to 89 s.", "r²SCAN relaxation (7 atoms, 338 k-points, 5 steps): 20 s on 4 vCPUs (Intel Xeon).", "r²SCAN relaxation (7 atoms, 722 k-points, 5 steps): 13 s on 16 vCPUs (Intel Xeon).", "r²SCAN single point with band energies (7 atoms, 392 k-points, bands at 180 k-points): 32 s on 4 vCPUs (Intel Xeon).", "r²SCAN single point with density of states (7 atoms, 196 k-points, 1,568-point k-mesh for the density of states): 16 s on 4 vCPUs (Intel Xeon).", "r²SCAN+SOC single point with density of states (7 atoms, 196 k-points, 1,568-point k-mesh for the density of states): 26 s on 16 vCPUs (Intel Xeon).", "Together these used 47 vCPU-minutes."]}}